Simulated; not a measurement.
{"formula": "Ce8C4O3", "space_group": "C2/m", "property": "electric field gradients and quadrupole couplings", "method": {"name": "r²SCAN", "program": "dft", "known_error": "In our tests on 74 crystals, none a known magnet or with a U, 83 quadrupole couplings lay typically 10% from the measured ones, but small ones can be far off, and in four salts with nearly degenerate d orbitals Fe's Mössbauer splittings were mostly 1.6 to 3 times too large."}, "notes": ["The gradients are for atoms at rest. Vzz is the tensor's principal value of largest size. A coupling is the size of eQVzz/h, for the isotope's tabulated quadrupole moment Q (Stone, IAEA, INDC(NDS)-0833, 2021). A site's number counts its element's sites in the structure's order.", "Spin–orbit coupling is left out, which can move the gradients at and beside Ce. In our tests it moved some heavy elements' by next to nothing, and Bi's in Bi₂Se₃ by over half.", "At C1, C2 and C3, a coarser mesh of k-points may change the gradient by up to a quarter, or by 0.04 × 10²¹ V/m² where it is small.", "The gradients are those of the magnetic state, whose order, uneven filling of the orbitals or slight distortion can give a site a gradient or an asymmetry that the structure's symmetry forbids. Where it makes a site's atoms differ, the largest is given. An NQR line leaves out the hyperfine field of that order, which would split it.", "The remaining notes are on the crystal's structure and ground state.", "r²SCAN leaves the 4f electron of trivalent Ce at the Fermi level, which can make an insulator a metal. A partly filled 4f shell has several states in r²SCAN, and a calculation can end in one that is up to 0.1 eV per atom above the lowest.", "r²SCAN can give a metal moments that are too large, or that the real one lacks, and can choose the wrong order."], "caution": "Some of these results are doubtful; see the notes after them.", "structure": {"cell": {"a": 10.226, "b": 10.258, "c": 7.241, "beta": 134.76}, "sites": [["Ce", "4g", 0, 0.2463, 0], ["Ce", "4h", 0, 0.2504, 0.5], ["Ce", "4i", 0.2447, 0, 0.4875], ["Ce", "4i", 0.2492, 0, 1.0011], ["C", "2a", 0, 0, 0], ["C", "2d", 0, 0.5, 0.5], ["C", "4e", 0.25, 0.25, 0], ["O", "2c", 0, 0, 0.5], ["O", "4f", 0.25, 0.25, 0.5]], "relaxed_in": "r²SCAN", "starting_structure": "a calculated one from the Alexandria database"}, "values": {"sites": {"Ce1": {"Vzz_1e21_V_per_m2": null}, "Ce2": {"Vzz_1e21_V_per_m2": null}, "Ce3": {"Vzz_1e21_V_per_m2": null}, "Ce4": {"Vzz_1e21_V_per_m2": null}, "C1": {"Vzz_1e21_V_per_m2": -0.17, "asymmetry": 0.69}, "C2": {"Vzz_1e21_V_per_m2": 0.18, "asymmetry": 0.17}, "C3": {"Vzz_1e21_V_per_m2": 0.12, "asymmetry": 0.64}, "O1": {"Vzz_1e21_V_per_m2": 0.33, "asymmetry": 0.98, "isotope": "17O", "quadrupole_coupling_size_MHz": 0.206, "highest_NQR_line_MHz": 0.055}, "O2": {"Vzz_1e21_V_per_m2": 0.37, "asymmetry": 0.78, "Vzz_axis": "at 80° to its shortest bond (to Ce)", "isotope": "17O", "quadrupole_coupling_size_MHz": 0.227, "highest_NQR_line_MHz": 0.062}}}, "ground_state": {"method": "r²SCAN", "program": "dft", "energy_above_hull_meV_per_atom": 20, "magnetic_order": "ferromagnetic", "kind_of_order_is_decided_in_this_method": false}, "notes_on_the_results": {"notes": ["In 10²¹ V/m², Vzz comes out as −25.8 (asymmetry 0.51) at Ce1, −15.3 (asymmetry 0.93) at Ce2, −14.8 (asymmetry 0.87) at Ce3 and +24.3 (asymmetry 0.66) at Ce4. That isn't given as a value, since the f shell may be partly filled, and this calculation can't be relied on for which of its orbitals are filled.", "By Löwdin's projections, O1's p orbital along the axis of Vzz holds 1.62 electrons, and the two across it 1.63 each on average; O2's p orbital along the axis of Vzz holds 1.62 electrons, and the two across it 1.63 each on average. These counts move charge from anions to cations, so they compare only between sites with like neighbours, and to about 0.03 electron. In our tests an imbalance of under 0.2 electron followed the gradient poorly.", "Where the asymmetry is near 1, Vzz's sign and axis say little.", "The remaining notes are on the crystal's structure and ground state.", "The magnetic order is undecided, since the lowest states are too close to rank with confidence."]}, "run_times": {"this_property": ["r²SCAN single point with electric field gradients, 2 runs (15 atoms, spin-polarised): 3.3 min (7×7×7 k-mesh) and 7.1 min (9×9×9 k-mesh) on 16 vCPUs (Intel Xeon).", "r²SCAN single point (15 atoms, 384 k-points, spin-polarised): 6.1 min on 16 vCPUs (Intel Xeon).", "Together these used 4.4 vCPU-hours."]}}